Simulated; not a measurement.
{"formula": "Ba3Ge2B6O16", "space_group": "P-1", "property": "large polarons", "method": {"name": "r²SCAN, by Fröhlich's model and Feynman's solution of it, from the band masses, the Born charges and the vibrations at Γ", "program": "dft", "known_error": "In our tests on six simple semiconductors and halides, the electrons' coupling lay within 20% of the value that follows from measurements in five (listed by Devreese, arXiv:cond-mat/0004497) and was half of it in CuCl (whose measured phonon we took from memory), and holes, edges of d or f bands and compounds of Pb, Bi or Po weren't tested."}, "notes": ["Masses are in electron masses, at the polar phonons' energy from each band edge, and α is the Fröhlich coupling. The model leaves out short-range forces, which can trap a carrier whatever its α.", "Here k is in the reciprocal vectors of the cell that is given.", "The remaining notes are on the crystal's structure and ground state.", "The gap in r²SCAN is typically 20 to 30% too narrow, by our tests."], "structure": {"cell": {"a": 5.107, "b": 7.649, "c": 8.636, "alpha": 77.4, "beta": 77.34, "gamma": 88.23}, "sites": [["Ba", "1a", 0, 0, 0], ["Ba", "2i", 0.1185, 0.5788, 0.7406], ["Ge", "2i", 0.2708, 0.1696, 0.558], ["B", "2i", 0.3093, 0.7559, 0.2948], ["B", "2i", 0.4604, 0.3044, 0.9729], ["B", "2i", 0.4702, 0.0918, 0.2464], ["O", "2i", 0.0178, 0.7178, 0.3717], ["O", "2i", 0.1944, 0.3221, 0.9956], ["O", "2i", 0.2673, 0.1765, 0.3556], ["O", "2i", 0.2899, 0.9555, 0.6783], ["O", "2i", 0.3668, 0.9392, 0.2034], ["O", "2i", 0.3707, 0.6333, 0.1805], ["O", "2i", 0.4129, 0.7749, 0.9027], ["O", "2i", 0.4604, 0.7031, 0.4261]], "relaxed_in": "r²SCAN", "starting_structure": "a measured one from the Crystallography Open Database"}, "values": {"electron_frohlich_coupling": 3.17, "electron_polaron_binding_meV": 177, "electron_polaron_mass_m_e": 1.3, "hole_frohlich_coupling": 9.6, "hole_polaron_binding_meV": null, "hole_polaron_mass_m_e": null, "mean_longitudinal_polar_phonon_meV": 53}, "ground_state": {"method": "r²SCAN", "program": "dft", "energy_above_hull_meV_per_atom": 0, "magnetic_order": "none"}, "notes_on_the_results": {"notes": ["ε∞ is 2.99 and ε₀ is 9.01, and 1/ε∞ − 1/ε₀, as a mean over directions, is 0.223. The longitudinal polar modes that screen most lie between 16 and 155 meV. One mean stands for them only roughly.", "Electrons, at Γ: the conductivity mass is 0.66, and α uses ⟨√m⟩² = 0.65. Summed over the polar modes, α is 3.17, and with a mean phonon of 53 meV the length √(ħ/2mω) is 10.5 Å. The polaron is bound by 177 meV, and its mass is 1.3.", "Holes, at the zone-boundary point k = (0, 0, 0.5): the conductivity mass is 6.2, and α uses ⟨√m⟩² = 6.0. Summed over the polar modes, α is 9.60, and with a mean phonon of 53 meV the length √(ħ/2mω) is 3.4 Å. The polaron is bound by 677 meV, and its mass is 820. With the band's anisotropy, the coupling adds to the polaron's mass, to first order, as α = 12.11 would in a round band. By direction and band, the masses run from about 2.3 to 17 or more, so one mass stands for them only roughly. The polaron's binding and mass count as no value, since so strongly coupled a carrier may well trap itself and hop, which a large polaron's model doesn't describe. Many carriers would lie further from the edge than the band was followed, so the conductivity mass and the polaron's mass are rough.", "Each band within 0.12 eV of an edge is calculated out to 0.4 Å⁻¹ from it, and interpolated smoothly between the calculated directions. The conductivity mass is from the carriers' mean squared speed in those bands, by Boltzmann's weights. Their kT is set to two fifths of the phonons' energy, so that a parabolic band's current would be carried at that energy.", "For the coupling and the range of masses, a band is taken as a parabola in each direction, which understates α and the polaron's mass where it flattens further out. Where it doesn't reach the phonons' energy, the parabola is fitted where it comes nearest to that, and is rough. In the coupling, a split-off band counts by its Boltzmann factor at 300 K, or is left out if it's over 0.04 eV away and flat in some direction. A polaron's mass is the conductivity mass times the factor that Feynman's whole solution gives for the ellipsoid that best fits its band."]}, "run_times": {"this_property": ["r²SCAN DFPT Γ-point phonons, permittivity and Born charges with their ground state (27 atoms, 36 k-points, further k-points of its own for the field's response): 72 s on 16 vCPUs (AMD EPYC).", "r²SCAN single point with band energies, 5 runs (27 atoms, 36 k-points): from 7 s (bands at 8 k-points) to 19 s (bands at 189 k-points) on 16 vCPUs (AMD EPYC), summing to 58 s.", "r²SCAN single point with band energies, 5 runs (27 atoms, 36 k-points, bands at 15 k-points): 37 to 55 s each on 4 vCPUs (Intel Xeon), summing to 3.7 min.", "Together these used 50 vCPU-minutes."]}}